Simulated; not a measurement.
{"formula": "CsK4Pu3O12", "space_group": "C2/m", "property": "magnetic ground state among collinear orders", "method": {"name": "r²SCAN+U (U = 1 eV on Pu)", "program": "dft", "known_error": "Our tests don't give its error for the magnetic order of a compound of Np or Pu, and it can choose the wrong order, or give one to a crystal that really has none."}, "notes": ["The moments are spins alone, and a site's is that within a sphere whose radius is about 0.4 of its atom's shortest bond.", "A label such as Pu2 counts that element's sites, in the structure's order.", "The values with spin–orbit coupling rest on a further run, with no atom moved and the spins started along c. All the others leave it out. A small change in an actinide's spin doesn't show that the coupling matters little.", "The moments on plutonium are the spins alone, without the orbital moment, which opposes the spin and is usually as large or larger. The real moments on plutonium, and their order, may be quite different, or they may vanish.", "With spin–orbit coupling a gap in r²SCAN+U is usually too narrow, so it needn't be nearer the real one than the gap without.", "With a U, an order of the f orbitals can distort a crystal far more than it really does."], "caution": "Some of these results are doubtful; see the notes after them.", "values": {"magnetic_order": "ferrimagnetic", "kind_of_order_is_decided_in_this_method": true, "net_moment_μB_per_formula_unit": 3.0, "magnetisation_T": 0.1, "site_moments_μB": {"Pu2": 1.76, "Pu1": -1.07, "O3": 0.05, "O1": -0.09, "O4": -0.09, "O2": 0.05}, "with_spin_orbit": {"sizes_of_spin_moments_μB": {"Pu": {"from": 0.96, "to": 1.62}}, "net_spin_moment_μB_per_formula_unit": 2.82}, "without_it_on_the_same_k_points": {"sizes_of_spin_moments_μB": {"Pu": {"from": 1.07, "to": 1.76}}, "net_spin_moment_μB_per_formula_unit": 3.0}, "list_of_orders": [{"order": "the ground state's order (spins opposed in none of the Pu2–Pu2 pairs at 4.38 Å, all of the Pu1–Pu2 pairs at 4.41 Å and none of the Pu2–Pu2 pairs at 6.23 Å)", "energy_meV_per_magnetic_atom": -3.3}, {"order": "spins opposed in none of the Pu2–Pu2 pairs at 4.38 Å, half of the Pu1–Pu2 pairs at 4.41 Å and none of the Pu2–Pu2 pairs at 6.23 Å", "energy_meV_per_magnetic_atom": -2.0}, {"order": "spins opposed in none of the Pu2–Pu2 pairs at 4.38 Å, half of the Pu1–Pu2 pairs at 4.41 Å and all of the Pu2–Pu2 pairs at 6.23 Å", "energy_meV_per_magnetic_atom": -1.8}, {"order": "parallel spins", "energy_meV_per_magnetic_atom": 0}, {"order": "spins opposed in all of the Pu2–Pu2 pairs at 4.38 Å, all of the Pu1–Pu2 pairs at 4.41 Å and none of the Pu2–Pu2 pairs at 6.23 Å", "energy_meV_per_magnetic_atom": 1.0}]}, "structure": {"cell": {"a": 8.76, "b": 12.457, "c": 7.597, "beta": 124.61}, "sites": [["Cs", "2a", 0, 0, 0], ["K", "2c", 0, 0, 0.5], ["K", "2d", 0, 0.5, 0.5], ["K", "4e", 0.25, 0.25, 0], ["Pu", "2b", 0, 0.5, 0], ["Pu", "4f", 0.25, 0.25, 0.5], ["O", "4h", 0, 0.2184, 0.5], ["O", "4i", 0.2652, 0, 0.9328], ["O", "8j", 0.0844, 0.3779, 0.2361], ["O", "8j", 0.1909, 0.1498, 0.2994]], "relaxed_in": "r²SCAN+U (U = 1 eV on Pu)", "starting_structure": "a calculated one from the Alexandria database"}, "ground_state": {"method": "r²SCAN+U", "program": "dft", "energy_above_hull_meV_per_atom": 71}, "notes_on_the_results": {"notes": ["By their coarse meshes of k-points, the list's energies can be several meV off.", "The crystal's relaxation moved far from the starting structure.", "The crystal's relaxation began in space group Im-3m with 20 atoms in the primitive cell, and didn't keep that symmetry.", "Spins are parallel out to 4.38 Å, and opposed in all of the Pu1–Pu2 pairs at 4.41 Å and in all at 6.19 Å. The pairs that O bridges at over 140° are Pu–O–Pu at 4.38 Å (160°), all parallel; and Pu–O–Pu at 4.41 Å (165°), all opposed.", "This is the lowest state found from 11 collinear starts. The list's distances and energies, per Pu, are from rougher runs with fewer k-points, on the structure relaxed from parallel spins. With the full k-points, and relaxed only where that promised a gain, this state lies 3.3 meV per Pu below parallel spins. Relaxing this order promised next to no gain, so its structure is the one to which the parallel start relaxed. The list leaves out further states, from +2.3 up.", "The electrons with a U may settle in several states, and this is the lowest that a search found in this cell. The orbitals with a U have less symmetry than the starting structure, and the atoms were free to follow."]}}